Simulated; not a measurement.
{"formula": "SrRhSi3", "space_group": "I4mm", "property": "electric field gradients and quadrupole couplings", "method": {"name": "r²SCAN", "program": "dft", "known_error": "In our tests on 74 crystals, 83 quadrupole couplings of various elements lay typically 10% from the measured ones, and within 25% four times in five, though small ones can be far off."}, "notes": ["The gradients are for atoms at rest. Vzz is the tensor's principal value of largest size. A coupling is the size of eQVzz/h, for the isotope's tabulated quadrupole moment Q (Stone, IAEA, INDC(NDS)-0833, 2021). A site's number counts its element's sites in the structure's order."], "caution": "Some of these results are doubtful; see the notes after them.", "structure": {"cell": {"a": 4.26, "c": 9.977}, "sites": [["Sr", "2a", 0, 0, 0], ["Rh", "2a", 0, 0, 0.3525], ["Si", "2a", 0, 0, 0.5964], ["Si", "4b", 0, 0.5, 0.2446]], "relaxed_in": "r²SCAN", "starting_structure": "a calculated one, made by putting other elements into a structure from the Materials Project or the Crystallography Open Database and relaxing it with the learned potential PET-OMat"}, "values": {"sites": {"Sr": {"Vzz_1e21_V_per_m2": 2.09, "asymmetry": 0.0, "Vzz_axis": "along c (towards a neighbouring Rh)", "isotope": "87Sr", "quadrupole_coupling_size_MHz": 15.4, "highest_NQR_line_MHz": 2.57}, "Rh": {"Vzz_1e21_V_per_m2": -2.61, "asymmetry": 0.0}, "Si1": {"Vzz_1e21_V_per_m2": -3.08, "asymmetry": 0.0}, "Si2": {"Vzz_1e21_V_per_m2": 5.41, "asymmetry": 0.3}}}, "ground_state": {"method": "r²SCAN", "program": "dft", "energy_above_hull_meV_per_atom": 0, "magnetic_order": "none"}, "notes_on_the_results": {"notes": ["At Rh, Si1 and Si2, a coarser mesh of k-points may change the gradient by up to a quarter, or by 0.04 × 10²¹ V/m² where it is small."]}, "run_times": {"this_property": ["r²SCAN single point with electric field gradients, 2 runs (5 atoms): 14 s (2,025 k-points) and 34 s (4,500 k-points) on 4 vCPUs (AMD EPYC)."]}}